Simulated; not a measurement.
{"formula": "K2TlLaBr6", "space_group": "R3", "property": "effective masses", "method": {"name": "r²SCAN+rVV10 without spin–orbit coupling or phonons, as the bare bands' conductivity masses, averaged over each edge's carriers at 300 K", "program": "The DFT code and BoltzTraP2 26.3.1"}, "notes": ["A carrier's mass is the harmonic mean over directions.", "The distance to the next band is the least at one k-point, among the states within 0.1 eV of the edge.", "A density-of-states mass gives the effective density of states at 300 K, and can lie under the conductivity mass where a band isn't parabolic.", "Spin–orbit coupling on its heavy atoms can change the masses markedly.", "Values are capped at 50 mₑ. A heavier mass is only rough, and the interpolation's noise can make it far too light.", "Coordinates of k are in the reciprocal axes of the conventional cell.", "The remaining notes are on the crystal's structure and ground state.", "Without spin–orbit coupling, the gap in r²SCAN+rVV10 of a halide of Tl or Pb is typically about 10% too narrow.", "With spin–orbit coupling a gap in r²SCAN+rVV10 is usually too narrow, so it needn't be nearer the real one than the gap without."], "caution": "Some of these results are doubtful; see the notes after them.", "structure": {"cell": {"a": 8.135, "c": 20.445}, "sites": [["K", "3a", 0, 0, 0], ["K", "3a", 0, 0, 0.4861], ["Tl", "3a", 0, 0, 0.2085], ["La", "3a", 0, 0, 0.6971], ["Br", "9b", 0.0028, 0.381, 0.4371], ["Br", "9b", 0.0532, 0.6682, 0.2722]], "relaxed_in": "r²SCAN+rVV10", "starting_structure": "a calculated one from the Alexandria database"}, "values": {"electron_mass_mₑ": "over 50", "electron_masses_by_direction_mₑ": {"in the ab plane": "over 50", "along c": "over 50"}, "electron_density_of_states_mass_mₑ": 40, "effective_density_of_conduction_states_at_300_K_per_cm3": 6.2e+21, "conduction_bottom_at": "zone-boundary point k = (0.5, 0, 0.5)", "distance_to_the_next_conduction_band_eV": 0.04, "hole_mass_mₑ": 2.6, "hole_masses_by_direction_mₑ": {"in the ab plane": 2.0, "along c": 6.1}, "hole_density_of_states_mass_mₑ": 3.0, "effective_density_of_valence_states_at_300_K_per_cm3": 1.3e+20, "valence_top_at": "zone-boundary point k = (0, 0, 1.5)", "distance_to_the_next_valence_band_eV": 0.69}, "ground_state": {"method": "r²SCAN+rVV10", "program": "dft", "energy_above_hull_meV_per_atom": 76, "magnetic_order": "none"}, "notes_on_the_results": {"notes": ["The conduction band comes within 0.02 eV of its bottom at the zone-boundary point k = (0, 0, 1.5) too.", "Electrons, whose edge lies at the zone-boundary point k = (0.5, 0, 0.5): 550 mₑ in the ab plane and 590 along c, with a harmonic mean of 560. Their band comes within 0.02 eV of that edge at the zone-boundary point k = (0, 0, 1.5), where the gap counts as direct. Their density-of-states mass, with all bands and valleys, is 39.5 mₑ. At the edge's own wavevector, the next band lies 0.06 eV higher. Among the states within 0.1 eV of the edge, that vertical distance falls to about 0.04 eV.", "HSE06 puts a band edge in another valley, so the masses may differ from these."], "on_the_method": {"known_error": "We have no test on bands as narrow as its electrons', whose masses depend strongly on the functional, and whose real carriers often hop as small polarons."}}, "run_times": {"this_property": ["r²SCAN+rVV10 single point with band energies (10 atoms, 3×3×3 k-mesh, bands at 23 k-points): 17 s on 4 vCPUs (Intel Xeon).", "r²SCAN+rVV10 single point with band energies, 4 runs (10 atoms, 3×3×3 k-mesh): from 9 s (bands at 181 k-points) to 38 s (bands at 320 k-points) on 16 vCPUs, summing to 84 s.", "BoltzTraP2, band interpolation and Boltzmann transport (10 atoms, 9 bands, 298 irreducible k-points): 4 s on 4 vCPUs (AMD EPYC).", "Together these used 24 vCPU-minutes."]}}